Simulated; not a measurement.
{"formula": "ScMgPd4Sn2", "space_group": "R-3m", "property": "relaxed structure and formation energy", "method": {"name": "r²SCAN", "program": "dft", "known_error": "On alloys and other crystals with few anions or none in our tests, it missed measured formation enthalpies by 0.05 eV per atom and volumes by 1.5% on average. Its competing phases and elements may have used any of our builds. Put on one zero, their energies agreed within 0.13 meV per atom in nine of ten, but about one magnetic run in fifty ended in another state."}, "notes": ["A learned potential took the relaxation's first steps, and DFT finished it. No distortion of lower symmetry was looked for, except any that an order of spins or orbitals brings, so the crystal may be unstable against one.", "The values with spin–orbit coupling rest on a further run, with no atom moved. All the others leave it out.", "The hull is built from a list of measured and predicted phases of these elements, in the same method. Most of those were relaxed by a learned potential and then loosely by DFT, which in a few left the potential's cell as it was.", "In our tests the cohesive energies of 22 transition metals missed by 0.4 eV per atom on average, and a compound carries its elements' errors in proportion.", "The states at the Fermi level are averaged over about 0.1 eV.", "A label such as Pd1 counts that element's sites, in the structure's order.", "Our list of phases has no other structure of this formula, so none was compared.", "r²SCAN puts grey tin, the reference for Sn, about 0.1 eV per atom too far below white tin, the metal (against the real difference in Mehl et al., arXiv:2010.07168). So a metal's formation energy can be about 0.1 eV too high for each Sn atom, as our fit to measured intermetallics also finds, with a wide scatter. That changes its energy above the hull only where elemental Sn is a competing phase."], "values": {"formation_energy_eV_per_atom": -0.765, "energy_above_hull_meV_per_atom": 11, "cohesive_energy_eV_per_atom": 4.35, "band_gap_eV": 0.0, "states_at_fermi_level_per_eV_per_atom": 0.42, "unenhanced_sommerfeld_coefficient_mJ_per_K2_per_mol_of_atoms": 0.99, "density_g_per_cm3": 8.87, "volume_Å3_per_atom": 17.13, "magnetic_order": "none", "formation_energy_with_spin_orbit_eV_per_atom": -0.76, "band_gap_with_spin_orbit_eV": 0.0, "states_at_fermi_level_with_spin_orbit_per_eV_per_atom": 0.42, "dimensions_of_bonding": 3, "is_polar": false, "nearest_neighbours_Å": {"Pd–Sn": 2.79, "Mg–Pd": 2.8, "Sc–Pd": 2.82}, "neighbours": {"Sc": "8 Pd at 2.82 Å and 6 Sn at 3.26 Å", "Mg": "8 Pd (2 at 2.80 and 6 at 2.81 Å) and 6 Sn at 3.24 Å", "Pd1": "4 Sn (1 at 2.79 and 3 at 2.81 Å), 3 Mg at 2.81 Å, 1 Sc at 2.82 Å and 6 Pd (3 at 3.24 and 3 at 3.25 Å)", "Pd2": "1 Mg at 2.80 Å, 4 Sn (3 at 2.81 and 1 at 2.83 Å), 3 Sc at 2.82 Å and 6 Pd (3 at 3.25 and 3 at 3.26 Å)", "Sn": "8 Pd (1 at 2.79, 6 at 2.81 and 1 at 2.83 Å), 3 Mg at 3.24 Å and 3 Sc at 3.26 Å"}, "lowest_mixture_of_other_formulas": [{"formula": "MgPd2Sn", "space_group": "Fm-3m", "share_of_atoms": 0.5, "formation_energy_eV_per_atom": -0.666, "structure_is_from": "the Materials Project"}, {"formula": "ScPd2Sn", "space_group": "Fm-3m", "share_of_atoms": 0.5, "formation_energy_eV_per_atom": -0.888, "structure_is_from": "the Materials Project"}], "energy_above_that_mixture_meV_per_atom": 11}, "structure": {"cell": {"a": 4.594, "c": 22.498}, "sites": [["Sc", "3a", 0, 0, 0], ["Mg", "3b", 0, 0, 0.5], ["Pd", "6c", 0, 0, 0.1252], ["Pd", "6c", 0, 0, 0.3754], ["Sn", "6c", 0, 0, 0.2494]], "relaxed_in": "r²SCAN", "before_relaxation": {"source": "a calculated one from the Alexandria database", "space_group": "R-3m", "cell": {"a": 4.622, "c": 22.707}, "sites": [["Sc", "3a", 0, 0, 0], ["Mg", "3b", 0, 0, 0.5], ["Pd", "6c", 0, 0, 0.1254], ["Pd", "6c", 0, 0, 0.3767], ["Sn", "6c", 0, 0, 0.2499]]}}, "notes_on_the_results": {"notes": ["The formation energy is relative to hcp Sc (ferromagnetic in r²SCAN, unlike the real metal; the moments lower that metal by about 40 meV per Sc atom), hcp Mg, fcc Pd (ferromagnetic in r²SCAN, unlike the real metal; the moments lower that metal by about 10 meV per Pd atom) and grey Sn.", "The relaxed crystal is itself among the listed phases, one from Alexandria.", "No lower state came from starting with parallel or opposed spins."]}, "run_times": {"relaxation_and_ground_state": ["The learned potential PET-MAD, first guess at the structure, which DFT may not use (8 atoms): 12 s on 4 vCPUs (AMD EPYC).", "r²SCAN single point, 7 runs: from 8 s (8 atoms, 64 k-points, spin-polarised) to 28 s (16 atoms, 128 k-points, spin-polarised, light settings) on 4 vCPUs (AMD EPYC), summing to 1.9 min.", "r²SCAN single point, 2 runs (16 atoms, 128 k-points, spin-polarised, light settings): 12 s each on 16 vCPUs (AMD EPYC).", "r²SCAN relaxation (8 atoms, 256 k-points, 5 steps): 12 s on 4 vCPUs (AMD EPYC).", "r²SCAN single point with band energies (8 atoms, 392 k-points, bands at 154 k-points): 23 s on 4 vCPUs (AMD EPYC).", "r²SCAN single point with density of states (8 atoms, 196 k-points, 1,568-point k-mesh for the density of states): 22 s on 4 vCPUs (AMD EPYC).", "r²SCAN+SOC single point with density of states (8 atoms, 196 k-points, 1,568-point k-mesh for the density of states): 23 s on 16 vCPUs (AMD EPYC).", "Together these used 25 vCPU-minutes."]}}